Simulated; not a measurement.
{"formula": "SiO2", "space_group": "P-1", "property": "spin–orbit splittings at the band edges", "method": {"name": "r²SCAN with spin–orbit coupling", "program": "dft", "known_error": "In our tests on 11 semiconductors with no atom heavier than tellurium, r²SCAN's split-off energies were typically 5% under the measured ones (in Carrier and Wei, arXiv:cond-mat/0403409), while its gaps are usually too narrow, and its spin splittings have had only one test against measurement (Sakano et al., arXiv:1205.3005)."}, "notes": ["The bands, and so the gap, were made self-consistent with spin–orbit coupling, with no atom moved.", "The crystal has an inversion, which with time reversal keeps every level twofold, so no band's spins are split.", "Coordinates of k are in the reciprocal axes of the conventional cell.", "The remaining notes are on the crystal's structure and ground state.", "The gap in r²SCAN is typically 20 to 30% too narrow, by our tests."], "caution": "The crystal's structure or ground state is in some doubt; see the notes after the results.", "structure": {"cell": {"a": 5.032, "b": 12.697, "c": 14.832, "alpha": 103.11, "beta": 91.11, "gamma": 100.7}, "sites": [["Si", "2i", 0.1125, 0.097, 0.1444], ["Si", "2i", 0.1384, 0.1469, 0.9427], ["Si", "2i", 0.2225, 0.5282, 0.3913], ["Si", "2i", 0.2284, 0.5822, 0.8704], ["Si", "2i", 0.2994, 0.7154, 0.0724], ["Si", "2i", 0.3289, 0.7824, 0.7717], ["Si", "2i", 0.341, 0.5578, 0.1988], ["Si", "2i", 0.3392, 0.6112, 0.5965], ["O", "2i", 0.0174, 0.7586, 0.0744], ["O", "2i", 0.0179, 0.0318, 0.8704], ["O", "2i", 0.0524, 0.8291, 0.7829], ["O", "2i", 0.0946, 0.4584, 0.1505], ["O", "2i", 0.0992, 0.5223, 0.6245], ["O", "2i", 0.1011, 0.1331, 0.0473], ["O", "2i", 0.2873, 0.6168, 0.49], ["O", "2i", 0.2972, 0.617, 0.9812], ["O", "2i", 0.3173, 0.5885, 0.3098], ["O", "2i", 0.3343, 0.6674, 0.1625], ["O", "2i", 0.331, 0.6876, 0.828], ["O", "2i", 0.3533, 0.7319, 0.6627], ["O", "2i", 0.3768, 0.427, 0.3903], ["O", "2i", 0.3778, 0.4828, 0.8253], ["O", "2i", 0.4203, 0.1178, 0.1867], ["O", "2i", 0.4558, 0.1826, 0.9276]], "relaxed_in": "r²SCAN", "starting_structure": "a calculated one from the Materials Project"}, "values": {"r²SCAN_gap_without_the_coupling_eV": 6.59, "r²SCAN_gap_with_the_coupling_eV": 6.59, "valence_top_at": "zone-boundary point k = (0, 0.5, −0.5)", "conduction_bottom_at": "Γ", "valence_spin_splitting_meV": 0, "valence_spin_splitting_coefficient_α_eV_Å": 0, "conduction_spin_splitting_meV": 0, "conduction_spin_splitting_coefficient_α_eV_Å": 0}, "measured": ["Measured on SiO2 (quartz, P3121): band gap 9.0 eV (approximate).", "Measured on SiO2 (phase not stated): band gap 9.0 eV (300 K)."], "ground_state": {"method": "r²SCAN", "program": "dft", "energy_above_hull_meV_per_atom": 16, "magnetic_order": "none"}, "notes_on_the_results": {"notes": ["Without the coupling, neither edge is a threefold level that lies clear of the other bands, so no split-off energy is given.", "The remaining notes are on the crystal's structure and ground state.", "The crystal lies 16 meV per atom above another structure of this formula, a measured one (COD 9005017) in space group P3_221."]}, "run_times": {"this_property": ["r²SCAN+SOC single point with band energies (48 atoms, 16 k-points, with a search for the band edges over many further k-points): 30 s on 16 vCPUs (AMD EPYC)."]}}